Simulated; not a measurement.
{"formula": "KLiPaTe3", "space_group": "Cmcm", "property": "refractive index and optical absorption", "method": {"name": "r²SCAN+rVV10 by independent particles, moved to HSE06's gap, without excitons, local fields, phonons or spin–orbit coupling", "program": "dft", "known_error": "We have no test on magnets, and in our tests on 54 other crystals with direct gaps over 1.2 eV, it missed the refractive index measured below the gap by 3% on average."}, "notes": ["Spin–orbit coupling, which is left out, splits a partly filled f shell, and may change the gap and this spectrum markedly.", "The onsets share the error of HSE06's gap. We have no test on such magnets, and in our tests on four magnetic dioxides of actinides HSE06 missed the measured gap by 0.3 eV on average.", "The remaining notes are on the crystal's structure and ground state.", "Few compounds of Pa have been made, so a missing competing phase is likelier than usual.", "A partly filled 5f shell has several states in r²SCAN, and a calculation can end in one that is up to 0.1 eV per atom above the lowest, with another gap and another ranking of the magnetic orders.", "With moments on an open 5f shell, the gap in r²SCAN+rVV10 was typically one to two thirds of HSE06's in our tests, both without spin–orbit coupling, which may narrow them.", "With spin–orbit coupling a gap in r²SCAN+rVV10 is usually too narrow, so it needn't be nearer the real one than the gap without.", "r²SCAN+rVV10 can choose the wrong magnetic order, or give one to a crystal that really has none."], "caution": "Some of these results are doubtful; see the notes after them.", "values": {"refractive_index_at_long_wavelengths": 2.38, "electronic_permittivity": 5.65, "refractive_index_at_589_nm": 2.53, "refractive_index_at_589_nm_by_polarisation": {"along a": 2.63, "along b": 2.39, "along c": 2.56}, "birefringence_at_long_wavelengths": 0.184, "birefringence_at_589_nm": 0.24, "abbe_number": null, "onset_of_direct_absorption_at_1_per_μm_eV": 2.56, "onset_above_band_gap_eV": 0.3, "onset_of_direct_absorption_at_10_per_μm_eV": 3.7, "direct_absorption_at_589_nm_per_μm": 0, "efficiency_of_an_ideal_solar_cell_0.5_μm_thick_by_direct_absorption_percent": 7.6}, "structure": {"cell": {"a": 4.519, "b": 15.051, "c": 11.725}, "sites": [["K", "4c", 0, 0.2527, 0.25], ["Li", "4c", 0, 0.5343, 0.25], ["Pa", "4a", 0, 0, 0], ["Te", "4c", 0, 0.932, 0.25], ["Te", "8f", 0, 0.366, 0.5551]], "relaxed_in": "r²SCAN+rVV10", "starting_structure": "a calculated one from the Open Quantum Materials Database"}, "ground_state": {"method": "r²SCAN+rVV10", "program": "dft", "energy_above_hull_meV_per_atom": 0, "magnetic_order": "antiferromagnetic"}, "notes_on_the_results": {"notes": ["Every transition is moved up by 1.50 eV, which makes the least direct gap 2.36 eV, as in HSE06. The band gap in HSE06 is 2.26 eV, and without phonons nothing is absorbed between the two.", "The transition across r²SCAN+rVV10's least direct gap is forbidden or nearly so: its Kane energy 2|p|²/m is under 0.01 eV. The first transition at that point whose mean Kane energy is 1 eV or more lies 2.38 eV higher.", "Some polarisation reaches 1 per μm at 2.52 eV, and at 2.94 eV all of them do, a spread of 0.43 eV. By axis, it is first reached at 2.52 eV along a, 2.81 eV along b and 2.75 eV along c. In between, the strongest absorption falls back to 0.42 per μm, at 2.66 eV.", "Up to 9 eV, the mean ε₂, smoothed by 0.1 eV, has peaks of 0.27 at 2.9 eV, 9.0 at 4.4 eV, 7.6 at 5.2 eV and 7.5 at 7.5 eV.", "The mean index rises by 0.1411 from 656 to 486 nm, for an Abbe number of 10.9, which doesn't count, since the crystal absorbs at or near those wavelengths.", "Sunlight (AM1.5G) offers 9.6 mA/cm² above the band gap of 2.26 eV, of which a film 500 nm thick on a mirror, with no reflection at its front, absorbs 4.2 by direct transitions. With only the radiative loss of a perfect absorber with that gap, a film's efficiency would be 7.6%. That is as uncertain as the absorption near the edge.", "The shift exceeds the gap that it corrects, so the strength of the absorption near the edge is uncertain. Where that absorption is strong, the index is uncertain too, even at long wavelengths. In a magnet one shift for all transitions is crude, and those within an ion's own shell, which colour many such crystals, are missing. Its magnetic order, with its orbitals, has less symmetry than the given structure, and so adds to any difference between polarisations. Domains, or warmth, would average that part out. With Pa, spin–orbit coupling could lower the edge by anything from almost nothing to about 1.2 eV, and no value from this spectrum is corrected for that. If p, d or f levels of Pa and Te form a band edge, spin–orbit coupling mixes them, which can brighten a weak or forbidden transition, though not one that parity forbids, and can shrink the spread between polarisations. r²SCAN+rVV10 misplaces the f levels of Pa, so the transitions from or to them are unreliable.", "The remaining notes are on the crystal's structure and ground state.", "The ground state's moments on protactinium are the spins alone, without the orbital moments that spin–orbit coupling brings. The real moments on protactinium, and their order, may be quite different, or they may vanish.", "The ground state's band edges weren't searched for again with spin–orbit coupling, so its gap with that may be too wide."]}, "run_times": {"this_property": ["HSE06 single point with band energies, 2 runs (24 atoms, 12 k-points, bands at 9 k-points, spin-polarised): 15 to 17 min each on 32 vCPUs.", "PBEsol+U single point, 2 runs (24 atoms, 4 k-points, spin-polarised): 54 s to 12 min each on 4 vCPUs (Intel Xeon).", "PBEsol+U search for the lowest filling of the orbitals (24 atoms, 4 k-points, spin-polarised, light settings): 14 min on 4 vCPUs (Intel Xeon).", "r²SCAN+rVV10 single point with independent-particle optics, 2 runs (24 atoms, 48 k-points, spin-polarised): 5.6 min (1 k-point for the optics, 88 empty bands) and 63 min (185 empty bands, k·p interpolation between the k-points) on 16 vCPUs (Intel Xeon).", "Together these used 37 vCPU-hours."]}}